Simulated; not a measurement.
{"formula": "BaAl2Si2", "space_group": "I4/mmm", "property": "plasma frequency and Fermi velocity", "method": {"name": "r²SCAN", "program": "The DFT code and BoltzTraP2 26.3.1", "known_error": "In our tests on 28 metals, its plasma frequencies missed the measured ones by 13% in the median and were mostly too high, most of all in the magnets Fe and FeSn, at 1.7 and 2.6 times the measured."}, "notes": ["BoltzTraP2 interpolated the bands from 399 irreducible k-points. The sums over the Fermi surface are at 300 K, without spin–orbit coupling. The plasma frequency is Drude's, unscreened. All electrons are taken to have one mean free path λ, which isn't calculated. Correlations that make electrons heavier are left out.", "The remaining notes are on the crystal's structure and ground state.", "A crystal with this formula and space group has been made, but this one began from another, predicted structure, and needn't have the same arrangement of atoms."], "structure": {"cell": {"a": 4.675, "c": 10.212}, "sites": [["Ba", "2a", 0, 0, 0], ["Al", "4e", 0, 0, 0.3662], ["Si", "4d", 0, 0.5, 0.25]], "relaxed_in": "r²SCAN", "starting_structure": "a calculated one from the Alexandria database"}, "values": {"plasma_frequency_eV": 6.28, "rms_fermi_velocity_1e5_m_per_s": 10.6, "resistivity_times_mean_free_path_1e-16_ohm_m2": 14.7, "lowest_plasma_frequency_eV": 2.0, "highest_plasma_frequency_eV": 7.56, "resistivity_times_mean_free_path_along_best_axis_1e-16_ohm_m2": 10.4, "resistivity_times_mean_free_path_along_worst_axis_1e-16_ohm_m2": 83.4}, "ground_state": {"method": "r²SCAN", "program": "dft", "energy_above_hull_meV_per_atom": 130, "magnetic_order": "none"}, "notes_on_the_results": {"notes": ["The plasma frequency is 7.56 eV in the ab plane and 2.00 along c, with a root mean square of 6.28. On their own k-mesh, these sums have 0.30 states per eV and atom at the Fermi level.", "The resistivity times λ is 10.4 × 10⁻¹⁶ Ω m² in the ab plane and 83.4 along c, with a harmonic mean of 14.7.", "The remaining notes are on the crystal's structure and ground state.", "The crystal lies 130 meV per atom above another structure of this formula, a measured one (COD 4308097) in space group Pnma."]}, "run_times": {"this_property": ["r²SCAN single point with band energies, 4 runs (5 atoms, 400 k-points): from 10 s (bands at 66 k-points) to 16 s (bands at 320 k-points) on 4 vCPUs (Intel Xeon), summing to 48 s.", "r²SCAN single point with band energies (5 atoms, 400 k-points, bands at 399 k-points): 14 s on 16 vCPUs (Intel Xeon).", "BoltzTraP2, band interpolation and Boltzmann transport, 3 runs (5 atoms, 4 bands): from 8 s (66 irreducible k-points) to 10 s (399 irreducible k-points) on 4 vCPUs (AMD EPYC), summing to 28 s.", "Together these used 8.8 vCPU-minutes."]}}